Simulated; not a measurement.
{"formula": "Y6TiBi2", "space_group": "P-62m", "property": "a calculation that gave no result", "of": {"calculation": "magnetocrystalline anisotropy", "settings": {"functional": "r2SCAN", "self-consistent": false}}, "method": {"name": "magnetocrystalline anisotropy, for the crystal as relaxed in r²SCAN+rVV10", "program": "dft"}, "notes": ["The remaining notes are on the crystal's structure and ground state.", "r²SCAN+rVV10 can give a metal moments that are too large, or that the real one lacks, and can choose the wrong order."], "structure": {"cell": {"a": 8.411, "c": 4.32}, "sites": [["Y", "3f", 0.4009, 0, 0], ["Y", "3g", 0.751, 0, 0.5], ["Ti", "1a", 0, 0, 0], ["Bi", "2d", "1/3", "2/3", 0.5]], "relaxed_in": "r²SCAN+rVV10", "starting_structure": "a calculated one from the Alexandria database"}, "ground_state": {"method": "r²SCAN+rVV10", "program": "dft", "energy_above_hull_meV_per_atom": 42, "magnetic_order": "ferromagnetic"}, "notes_on_the_results": {"notes": ["The anisotropy is not settled, since the spins' response to spin–orbit coupling could not be solved."]}, "run_times": {"this_calculation": ["r²SCAN single point with force-theorem magnetic anisotropy, stopped by an error (9 atoms, 225 k-points, spin-polarised): 60 s on 16 vCPUs (AMD EPYC)."]}}